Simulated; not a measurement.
{"formula": "RbZn4(BO3)3", "space_group": "P2/c", "property": "point defect", "of": {"defect": "N on O's site", "site": ["O", "4g", 0.2737, 0.2956, 0.0378]}, "method": {"name": "DD-RSH-CAM supercell at one k-point, with the atoms held where r²SCAN left them after a search in PBEsol, and corrected for its size", "program": "VASP 6.6.1, with our DFT code for the band gap and the permittivities, and pydefect 0.10.1 for the correction", "known_error": "Four deep acceptors' levels were 0.4 to 1.2 eV deeper than measured."}, "notes": ["Each charge's spin was chosen at a k-point that splits degenerate levels, and in PBEsol unless another came close there, so a higher one may be the true one. Only the nearest neighbours are listed, so longer bonds may be left out.", "The remaining notes are on the crystal's structure and ground state.", "The gap in r²SCAN is typically 20 to 30% too narrow, by our tests."], "caution": "Some of these results are doubtful; see the notes after them.", "structure": {"cell": {"a": 6.854, "b": 5, "c": 12.696, "beta": 92.46}, "sites": [["Rb", "2e", 0, 0.2289, 0.25], ["Zn", "4g", 0.209, 0.3348, 0.5609], ["Zn", "4g", 0.487, 0.1494, 0.1246], ["B", "2f", 0.5, 0.6538, 0.25], ["B", "4g", 0.1897, 0.1531, 0.9535], ["O", "2f", 0.5, 0.3773, 0.25], ["O", "4g", 0.0436, 0.2525, 0.8914], ["O", "4g", 0.2628, 0.1057, 0.4381], ["O", "4g", 0.2737, 0.2956, 0.0378], ["O", "4g", 0.4065, 0.2087, 0.669]], "relaxed_in": "r²SCAN", "starting_structure": "a measured one from the Crystallography Open Database"}, "values": {"host_band_gap_eV": 7.3, "stable_charges": [1, 0, -1], "transition_levels": [{"charges": "+1/0", "above_valence_band_eV": 1.65, "below_conduction_band_eV": 5.65}, {"charges": "0/-1", "above_valence_band_eV": 4.23, "below_conduction_band_eV": 3.07}]}, "ground_state": {"method": "r²SCAN", "program": "our DFT code", "energy_above_hull_meV_per_atom": 4, "magnetic_order": "none"}, "notes_on_the_results": {"notes": ["Charges from +1 to −1 were calculated, in a supercell of 68 atoms whose images lie 8.5 Å apart. There, at one mean-value k-point, away from Γ, VASP relaxed twelve defect structures with PBEsol, and then, with r²SCAN, the best at each charge that the defect held. A relaxation stops, often at its first step in the second functional, once it is predicted to gain under 4 meV more in the first or 8 meV in the second, and that gain is counted. One that runs out of steps may have up to 50 meV left. The size correction (after Kumagai and Oba) uses a static permittivity of 6.7 to 8.2 by axis. Of three sites it is on the one that is lowest at a charge of −1, by 0.11 and 1.03 eV in PBEsol. Its other charges were started only there, and on another site its levels may differ. Of the five sites that O has, only three were calculated.", "VASP then ran DD-RSH-CAM on three of the defect's structures and on the perfect cell, with the atoms held. Those are the states that were stable in r²SCAN or might become so, and the hybrid hasn't tested any other charge. The valence-band top is the perfect cell's highest level, moved by r²SCAN's step from its k-point to the true top, and the gap of 7.3 eV is DD-RSH-CAM's by our DFT code. DD-RSH-CAM's share of exact exchange falls from 100% at short range to 36% at long range, which is the inverse of the crystal's electronic permittivity, and is half way between at 0.3 Å.", "As the Fermi level rises through the gap, the defect's charge goes from +1 to 0, then −1. (+1/0) lies 1.65 eV above the valence-band top and 5.65 eV below the conduction-band bottom. (0/−1) lies 4.23 eV above the valence-band top and 3.07 eV below the conduction-band bottom.", "Counting from the valence-band top, the study from r²SCAN's energies, in HSE06's gap of 4.8 eV, has (+1/0) at 0.78 eV; (0/−1) at 2.26 eV. That puts (+1/0) 3.98 eV and (0/−1) 2.51 eV below HSE06's conduction-band bottom.", "At a charge of −1, it has 1 B at 1.40 Å and 2 Zn at 1.88 Å, where O had 1 B at 1.39 Å and 2 Zn at 1.93 Å. At a charge of 0, with one unpaired electron and 82% of the atoms' spin on one N, it has 1 B at 1.47 Å and 2 Zn at 1.92 Å, where O had 1 B at 1.39 Å and 2 Zn at 1.93 Å. At a charge of +1, with two unpaired electrons and 62% of the atoms' spin on one N, it has 1 B at 1.48 Å and 2 Zn at 1.95 to 1.97 Å, where O had 1 B at 1.39 Å and 2 Zn at 1.93 Å.", "At a charge of +1, DD-RSH-CAM leaves a force of 2.7 eV/Å, net of any in the perfect cell, on an atom, so that state might gain up to some tenths of an eV by relaxing.", "In the study in r²SCAN, the last hole at a charge of +1 is bound hardly more deeply, if at all, than one that traps itself in the perfect crystal, which gains 0.70 eV with its self-interaction avoided. So it may belong or pass to the host, and that charge may not be stable. In our tests on nine oxides of Zn, Cd or main-group metals, DD-RSH-CAM's gap was always wider than the measured one, by 0.7 eV on average. So this gap may be too wide, and levels may lie nearer one edge or both than is given."]}, "run_times": {"this_property": ["Our DFT code, r²SCAN DFPT permittivity and Born charges with their ground state (34 atoms, 24 k-points, further k-points of its own for the field's response): 67 s on 16 vCPUs (Intel Xeon).", "Our DFT code, RPA@r²SCAN dielectric matrix at one q-point with its ground state (34 atoms, 2 k-points, 1,813 empty bands, 150 eV screening cutoff): 2.0 min on 16 vCPUs (Intel Xeon).", "Our DFT code, DD-RSH-CAM single point (34 atoms, 18 k-points): 2.5 min on 16 vCPUs (Intel Xeon).", "Our DFT code, DD-RSH-CAM's screened stand-in single point with band energies (34 atoms, 18 k-points, bands at 1 k-point): 3.0 min on 16 vCPUs (Intel Xeon).", "Our DFT code, r²SCAN single point (34 atoms, 24 k-points): 45 s on 4 vCPUs (Intel Xeon).", "Our DFT code, HSE06 single point with band energies (34 atoms, 18 k-points, bands at 1 k-point): 2.6 min on 16 vCPUs (Intel Xeon).", "Our DFT code, r²SCAN single point with band energies (34 atoms, 50 k-points, bands at 4 k-points): 18 s on 16 vCPUs (Intel Xeon).", "Our DFT code, r²SCAN DFPT Γ-point phonons, permittivity and Born charges with their ground state (34 atoms, 24 k-points, further k-points of its own for the field's response): 3.3 min on 16 vCPUs (Intel Xeon).", "pydefect, finite-size charge corrections, 13 runs: 2 to 3 s each on 4 vCPUs (AMD EPYC), summing to 32 s.", "Its runs, timed or not, include those on the perfect crystal, and the semilocal search for the defect's structures."]}}